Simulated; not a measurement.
{"formula": "Rb3AgTe2", "space_group": "R-3c", "property": "refractive index and optical absorption", "method": {"name": "r²SCAN+rVV10 by independent particles, moved to HSE06's gap, without excitons, local fields, phonons or spin–orbit coupling", "program": "dft", "known_error": "In our tests on 54 crystals with direct gaps over 1.2 eV, it missed the refractive index measured below the gap by 3% on average, while Abbe numbers were about a quarter too high, and absorption near the edge was often only half the measured."}, "notes": ["If p, d or f levels of Te form a band edge, spin–orbit coupling mixes them, which can brighten a weak or forbidden transition, though not one that parity forbids, and can shrink the spread between polarisations.", "The onsets share the error of HSE06's gap. In our tests on 80 compounds of Cu or Ag, HSE06 missed the measured gap by 0.35 eV on average, and was usually too narrow.", "The remaining notes are on the crystal's structure and ground state.", "r²SCAN+rVV10 puts Cu's and Ag's filled d levels too high, so such a compound's gap is typically 0.6 to 1.1 eV too narrow, and can close.", "With spin–orbit coupling a gap in r²SCAN+rVV10 is usually too narrow, so it needn't be nearer the real one than the gap without."], "caution": "Some of these results are doubtful; see the notes after them.", "values": {"refractive_index_at_long_wavelengths": 1.99, "electronic_permittivity": 3.94, "refractive_index_at_589_nm": 2.12, "refractive_index_at_589_nm_by_polarisation": {"across c": 2.0, "along c": 2.35}, "birefringence_at_long_wavelengths": 0.269, "birefringence_at_589_nm": 0.351, "abbe_number": 9.3, "onset_of_direct_absorption_at_1_per_μm_eV": 3.22, "onset_above_band_gap_eV": 0.44, "onset_of_direct_absorption_at_10_per_μm_eV": 3.71, "direct_absorption_at_589_nm_per_μm": 0, "efficiency_of_an_ideal_solar_cell_0.5_μm_thick_by_direct_absorption_percent": 2.5}, "structure": {"cell": {"a": 9.766, "c": 19.964}, "sites": [["Rb", "18e", 0.2869, 0, 0.25], ["Ag", "6b", 0, 0, 0], ["Te", "12c", 0, 0, 0.1312]], "relaxed_in": "r²SCAN+rVV10", "starting_structure": "a guess, made by putting other elements into a known structure and scaling its cell"}, "ground_state": {"method": "r²SCAN+rVV10", "program": "dft", "energy_above_hull_meV_per_atom": 40, "magnetic_order": "none"}, "notes_on_the_results": {"notes": ["Every transition is moved up by 0.48 eV, which makes the least direct gap 2.84 eV, as in HSE06. The band gap in HSE06 is 2.78 eV, and without phonons nothing is absorbed between the two.", "The transition across r²SCAN+rVV10's least direct gap, at Γ, is forbidden or nearly so: its Kane energy 2|p|²/m is under 0.01 eV. The first transition at that point whose mean Kane energy is 1 eV or more lies 0.36 eV higher.", "Direct absorption that is under 1 per μm, but can still matter in a thick piece, begins at the least direct gap of 2.84 eV.", "Some polarisation reaches 1 per μm at 3.20 eV, and at 3.33 eV all of them do, a spread of 0.13 eV. By axis, it is first reached at 3.20 eV across c and 3.33 eV along c.", "Up to 10 eV, the mean ε₂, smoothed by 0.1 eV, has peaks of 8.1 at 4.3 eV, 6.1 at 5.5 eV and 2.5 at 7.0 eV.", "Sunlight (AM1.5G) offers 3.3 mA/cm² above the band gap of 2.78 eV, of which a film 500 nm thick on a mirror, with no reflection at its front, absorbs 1.1 by direct transitions. With only the radiative loss of a perfect absorber with that gap, a film's efficiency would be 2.5%.", "Spin–orbit coupling, which is left out, narrows the least direct gap by 0.20 eV, and may move the onsets by as much. The Abbe number would be lower, with the edge so near to blue light."]}, "run_times": {"this_property": ["HSE06 single point with band energies (12 atoms, 3×3×3 k-mesh, bands at 3 k-points): 40 s on 16 vCPUs (Intel Xeon).", "r²SCAN+rVV10 single point with independent-particle optics (12 atoms, 50 k-points, 168 bands, k·p interpolation between the k-points): 38 s on 4 vCPUs (AMD EPYC).", "r²SCAN+rVV10 single point with independent-particle optics (12 atoms, 50 k-points, 1 k-point for the optics, 29 empty bands): 22 s on 4 vCPUs (AMD EPYC).", "Together these used 15 vCPU-minutes."]}}